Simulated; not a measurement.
{"formula": "Cr2RuC", "space_group": "R3m", "property": "altermagnetism and spin splitting", "method": {"name": "r²SCAN", "program": "dft", "known_error": "Its classing of a given order agreed with a second analysis for all 137 antiferromagnets in our tests, so it is as sure as the calculated order and structure."}, "notes": ["The remaining notes are on the crystal's structure and ground state.", "r²SCAN puts the magnetic metals Cr, Fe and Co too low in energy beside many of their compounds, so one that has been made can seem unstable, most of all where that element is among its competing phases.", "r²SCAN can give a metal moments that are too large, or that the real one lacks, and can choose the wrong order."], "caution": "The crystal's structure or ground state is in some doubt; see the notes after the results.", "structure": {"cell": {"a": 2.782, "c": 19.197}, "sites": [["Cr", "3a", 0, 0, 0], ["Cr", "3a", 0, 0, 0.2164], ["Ru", "3a", 0, 0, 0.4411], ["C", "3a", 0, 0, 0.6064]], "relaxed_in": "r²SCAN", "starting_structure": "a calculated one from the Alexandria database"}, "values": {"is_altermagnet": false, "largest_spin_moment_within_a_sphere_μB": 1.23}, "ground_state": {"method": "r²SCAN", "program": "dft", "energy_above_hull_meV_per_atom": 70, "magnetic_order": "antiferromagnetic"}, "notes_on_the_results": {"notes": ["In the calculated order, spins are opposed in 1/3 of the Cr1–Cr2 pairs at 2.76 Å and in 2/3 of the Cr1–Cr1 pairs at 2.78 Å. An element's sites are numbered as they come in the structure. The real crystal's pattern can be another.", "It isn't an altermagnet, since a translation takes one spin's atoms to the other's, which makes the two spins' bands the same at every k-point. None of the orders that were searched is one.", "The remaining notes are on the crystal's structure and ground state.", "In its magnetic order, a distortion strains the crystal by up to 0.2% and shifts atoms by up to 0.01 Å, which is averaged out in the structure that is given."]}}